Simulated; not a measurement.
{"formula": "CuVO3", "space_group": "Im-3", "property": "magnetic ground state among collinear orders", "method": {"name": "r²SCAN", "program": "dft", "known_error": "On oxides and halides that come out as metals without a U in our tests, it told rightly whether a magnet has a net moment or is an antiferromagnet in 25 of 44, and gave moments to 32 of 38 that have no magnetic order."}, "notes": ["The moments are spins alone, and a site's is that within a sphere whose radius is about 0.4 of its atom's shortest bond.", "A label such as Cu1 counts that element's sites, in the structure's order.", "The polarisation is averaged over about 0.1 eV, and is negative since it favours the spin of the negative moments.", "A real form can lie above another if it is made at high pressure or temperature. DFT can also misrank two forms, as r²SCAN puts rutile above anatase, and hcp Co above bcc.", "r²SCAN binds monovalent Cu in oxides too weakly against divalent Cu and the metal, by about 0.1 eV for each Cu atom in our test against measurement. So it makes Cu₂O unstable against CuO and Cu, though the real one is stable.", "Without a U, r²SCAN can turn an insulating oxide or halide with moments into a metal.", "r²SCAN can give a metal moments that are too large, or that the real one lacks, and can choose the wrong order."], "caution": "Some of these results are doubtful; see the notes after them.", "values": {"magnetic_order": "ferrimagnetic", "kind_of_order_is_decided_in_this_method": true, "net_moment_μB_per_formula_unit": 0.0, "site_moments_μB": {"Cu1": 0.13, "Cu2": 0.47, "V": -0.53, "O": 0.1}, "spin_polarisation_at_fermi_level_percent": -100, "whole_band_gap_of_the_insulating_spin_eV": 0.51, "list_of_orders": [{"order": "the ground state's order (spins opposed in all of the Cu2–V pairs at 3.13 Å, none of the Cu2–Cu2 pairs at 3.61 Å and none of the V–V pairs at 3.61 Å)", "energy_meV_per_magnetic_atom": 0}, {"order": "spins opposed in half of the Cu2–V pairs at 3.13 Å, all of the Cu2–Cu2 pairs at 3.61 Å and 1/3 of the V–V pairs at 3.61 Å (0.3 μB on only 2/3 of the Cu and 0.4 μB on V)", "energy_meV_per_magnetic_atom": 32}, {"order": "spins opposed in 2/3 of the Cu2–Cu2 pairs at 3.61 Å (0.3 μB on Cu and 0.1 μB on V)", "energy_meV_per_magnetic_atom": 33}]}, "structure": {"cell": {"a": 7.217}, "sites": [["Cu", "2a", 0, 0, 0], ["Cu", "6b", 0, 0.5, 0.5], ["V", "8c", 0.25, 0.25, 0.25], ["O", "24g", 0, 0.1847, 0.3023]], "relaxed_in": "r²SCAN", "starting_structure": "a calculated one from the Materials Project"}, "ground_state": {"method": "r²SCAN", "program": "dft", "energy_above_hull_meV_per_atom": 75}, "notes_on_the_results": {"notes": ["By their coarse meshes of k-points, the list's energies can be several meV off.", "The crystal lies 75 meV per atom above another structure of this formula, one from the Materials Project in space group R-3.", "Spins are opposed in all of the Cu2–V pairs at 3.13 Å and in none of the Cu2–Cu2 pairs at 3.61 Å. The pairs that O bridges at over 140° are V–O–V at 3.61 Å (143°), all parallel.", "This is the lowest state found from 13 collinear starts. The list's distances and energies, per magnetic atom, are from rougher runs with fewer k-points, on the structure relaxed from parallel spins. Some spins of a parallel start turned over by themselves, so there is no relaxed parallel state to compare with. The list leaves out further states, from +37 up. The atoms that count as magnetic here are 3/4 of the Cu and all of the V.", "It is a half-metal, with its gap in the spin of the positive moments."]}}